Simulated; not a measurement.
{"formula": "Rb6AlS4", "space_group": "P6_3mc", "property": "band gap", "method": {"name": "HSE06, without phonons or spin–orbit coupling", "program": "dft", "known_error": "We have no test on such magnets, and in our tests on 44 magnetic insulators of 3d metals HSE06 missed the measured gap by 0.7 eV on average."}, "notes": ["Whether the gap is direct is judged in the zone of the magnetic cell, which is twice as large as the crystal's primitive cell and folds its bands.", "The remaining notes are on the crystal's structure and ground state.", "r²SCAN+rVV10 can choose the wrong magnetic order, or give one to a crystal that really has none."], "structure": {"cell": {"a": 10.324, "c": 7.821}, "sites": [["Rb", "6c", 0.1356, 0.8644, 0], ["Rb", "6c", 0.4703, 0.5297, 0.3059], ["Al", "2b", "1/3", "2/3", 0.7016], ["S", "2b", "1/3", "2/3", -0.0033], ["S", "6c", 0.2121, 0.7879, 0.6081]], "relaxed_in": "r²SCAN+rVV10", "starting_structure": "a calculated one from the Alexandria database"}, "values": {"band_gap_eV": 0.97, "gap_type": "indirect", "least_direct_gap_eV": 1.07}, "ground_state": {"method": "r²SCAN+rVV10", "program": "dft", "energy_above_hull_meV_per_atom": 0, "band_gap_eV": 0.86, "magnetic_order": "antiferromagnetic"}, "notes_on_the_results": {"notes": ["The remaining notes are on the crystal's structure and ground state.", "Each spin is spread over several atoms or lies between them. The spin density's absolute value adds up to 0.70 μB per formula unit, and the moments within atomic spheres, without their signs, to 0.03. The state that counts as parallel spins has a net moment of 0.64 μB per formula unit."]}, "run_times": {"this_property": ["HSE06 single point with band energies (44 atoms, 4 k-points, bands at 6 k-points, spin-polarised): 5.3 min on 32 vCPUs (Intel Xeon)."]}}